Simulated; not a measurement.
{"formula": "Y6C2Se3S", "space_group": "C2/m", "property": "Bader charges", "method": {"name": "r²SCAN, with Bader's analysis of the density", "program": "our DFT code", "known_error": "In our tests on over 100 crystals, our DFT code's and VASP's mean charges of an element differed by 0.01 e in the median, and by about 0.3 e at most, in perchlorates, where our DFT code's match a calculation with all the electrons."}, "notes": ["A Bader charge is not an oxidation state: in a salt it's usually smaller, and in an alloy it also counts how the atoms share the space.", "Our own script averages the atoms' charges, and gives any maximum of the density on a bond between two like atoms of a non-metal or metalloid to those atoms.", "Electrons between the atoms, as in an electride, count as an atom's unless the density has a maximum there."], "structure": {"cell": {"a": 17.145, "b": 3.824, "c": 7.964, "beta": 105.11}, "sites": [["Y", "4i", 0.1696, 0, 0.6243], ["Y", "4i", 0.1776, 0, 0.0579], ["Y", "4i", 0.4803, 0, 0.2461], ["C", "4i", 0.332, 0, 0.1669], ["Se", "2a", 0, 0, 0], ["Se", "4i", 0.339, 0, 0.6663], ["S", "2c", 0, 0, 0.5]], "relaxed_in": "r²SCAN", "starting_structure": "a calculated one from the Alexandria database"}, "values": {"mean_charges_e": {"Y": 1.79, "C": -2.38, "Se": -1.47, "S": -1.6}, "mean_basin_volumes_Å3": {"Y": 15.0, "C": 22.0, "Se": 30.5, "S": 26.4}}, "ground_state": {"method": "r²SCAN", "program": "our DFT code", "energy_above_hull_meV_per_atom": 0, "magnetic_order": "none"}, "run_times": {"this_property": ["Our DFT code, r²SCAN single point with Bader charges (12 atoms, 405 k-points): 17 s on 16 vCPUs (AMD EPYC)."]}}